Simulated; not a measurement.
{"subject": "β-Ga₂O₃ with W on 8.33% of the Ga sites (3.2×10²¹ cm⁻³)", "series": ["Dopants on 8.33% of the Ga sites of β-Ga₂O₃ (3.2×10²¹ cm⁻³)", "W on Ga in β-Ga₂O₃"], "host": {"name": "β-Ga₂O₃", "space_group": "C2/m", "conventional_vectors_ang": {"a": [12.256, 0.0, 0.005], "b": [0.0, 3.04, 0.0], "c": [-1.389, 0.0, 5.641]}, "about": "Its lattice was relaxed beforehand in our DFT code, with r²SCAN.", "conduction_edge_at": "Γ", "valence_edge_at": "a point 0.70 Å⁻¹ from Γ"}, "cell": {"about": "One neutral dopant in a periodic cell with the undoped lattice, so the dopants form an ordered array, all of them substitutional, with no pairs, clusters or compensating defects. It doesn't show whether so much can be dissolved, or how much of it would be active in a real sample. In particular, one neutral dopant can't form a negative DX centre by taking another's electron.", "formula": "Ga11O18W", "nearest_dopants_apart_ang": 5.8, "vectors_ang": [[-1.389, 0.0, 5.641], [6.128, 4.56, 0.002], [-6.128, 4.56, -0.002]]}, "structure": {"method": "r²SCAN in VASP 6.6.1 (our patched build), on a k-mesh of 4×4×4, shifted off Γ, with our own optimiser. PBEsol first relaxed 9 starts with no symmetry in a cell of 60 atoms: the dopant on each of the 2 distinct sites, and on the best one or two, with its neighbours moved out or in, with a bond broken in either of two ways, and shaken. r²SCAN then relaxed the lowest few there, each with the symmetry that it nearly had, and the best once more with no symmetry and a bond stretched. That search was repeated in a cell of 30 atoms, where free electrons cost more, and its best form, if new, was tried too. The lowest, and up to five others that might be lower at this concentration, were then relaxed in this cell. A form with less symmetry is taken only if it's lower by about 0.03 eV. In r²SCAN, a dopant whose valence differs from the replaced atom's began with a moment, and unless one is given lost it, or was lower without it. A hybrid's own relaxation, which wasn't run, might trap a carrier that this leaves free.", "known_error": "The search can miss a lower form for a dopant with two or more spare electrons. ", "site": "Ga 4i, beside 6 O", "point_group": "m", "keeps_the_site's_symmetry": true, "dopant's_move_ang": 0.02, "bonds_ang": ["O 2.058", "O 2.072", "O 2.072", "O 2.095", "O 2.127", "O 2.127"], "moment_bohr_magnetons": 2.95, "the_replaced_atom's_bonds_ang": ["O 1.938", "O 1.945", "O 1.945", "O 2.012", "O 2.073", "O 2.073"], "atoms_near_the_dopant_ang": ["W 0.000 0.000 0.000", "O 2.013 0.000 0.430", "O -0.414 1.632 1.208", "O -0.414 -1.632 1.208", "O -1.966 0.000 -0.725", "O 0.161 1.602 -1.391", "O 0.161 -1.601 -1.391"], "other_forms": [{"energy_over_it_eV": 0.47, "site": "Ga 4i, beside 6 O", "point_group": "m", "keeps_the_site's_symmetry": true, "dopant's_move_ang": 0.01, "bonds_ang": ["O 2.027", "O 2.056", "O 2.056", "O 2.073", "O 2.126", "O 2.126"], "moment_bohr_magnetons": 1.25}]}, "lattice_strain": {"method": "r²SCAN in VASP 6.6.1 (our patched build): the doped cell's stress, less the undoped cell's and corrected for the plane waves' cutoff and the forces left on its atoms, over the host's stiffness. This is the strain that would free the cell, to first order, averaged over the dopant's orientations. It includes the free carriers' own effect. The bands below are at the undoped lattice, and the gap's further change is the undoped host's under this strain, in r²SCAN.", "known_error": "Against measured lattices, for 17 dopants in Si, Ge, diamond, GaAs, GaSb and two oxides, the median error in the strain over the dopants' density was 0.25 Å³, or 9%, with every sign right, which passed our check. In those oxides, Nb's in SrTiO₃ was 1% too large, and Sn's in In₂O₃ 37% too small. It has no layered host. ", "mean_linear_strain_percent": 0.859, "by_axis_percent": {"along a": 0.833, "along b": 1.239, "normal to a and b": 0.505}, "linear_strain_over_the_dopants'_density_ang3": 2.71, "gap's_further_change_eV": -0.199}, "bands": {"method": "Each method is a self-consistent run in VASP 6.6.1 (our patched build) on the structure above, with a Gaussian smearing of 0.08 eV and no spin–orbit coupling. Our own script unfolds its orbitals by projecting them on the host's Bloch states. A doped cell's band edge is where most of the weight of the host's edge state has gone, so the dopant's own states may lie in the gap beyond it. Where the dopant splits degenerate states, an edge or valley is the mean of those that fold onto one k-point of the cell. Changes are from the same cell with no dopant, and an edge's own shift is against the mean potential at the cores of the host's atoms beyond the dopant's neighbours. A share on an atom is that of the weight within all the atoms' spheres. Carriers count as free where over half of their orbital (or 35%, if that gives a whole number of them) lies on the host's few states nearest the edge, or nearly all on its nearest dozen, and the edge itself holds some. Two filled orbitals that share one such state evenly count as one. The plane waves reach 430 eV, with the PAW files Ga_d_GW, O_GW and W_sv. The undoped host's Fermi surface for that many carriers comes from fine k-meshes of its primitive cell, in the same method, at 0 K, and gives the rigid bands' values. The unfolded band's shift and slope at one pair of k-points then give the values with the dopant, and those with the same carriers in a uniform background in its place. Those points lie away from the array's Bragg planes, on HSE06's surface for the nearest of 0.5, 1, 2 or 3 carriers in the cell. An ordered array also slows an orbital just by mixing in the host's states that it folds nearby, as a random alloy wouldn't. So the slope is divided by that which the same mixture of up to 14 of the nearest would have in the rigid bands. The Fermi level and the edges keep the array's repulsion between those states, except among nearly level ones, whose mean is taken. The optical mass is ne²/ε₀ωp², with ωp unscreened, so a measured plasma edge lies lower by about √ε∞. It has no enhancement by phonons. None of these functionals has the carriers' dynamical screening, which narrows a real doped crystal's gap, and only the hybrid has part of their exchange. The absorption edge is the lowest vertical transition that the carriers don't block, whether or not it's allowed, with no excitons or band tails. The band that holds no carriers is taken to shift as its edge does. The array folds host states near the conduction edge onto each other, and the dopant's self-consistent potential mixes them. The scattering potential is the root-mean-square matrix element between those that first become nearly level, about 1.74 eV from the edge and 0.87 Å⁻¹ apart, times the cell's volume. Where a second band is nearly level at the same wavevector, the mean includes the element with it too, which may be zero by symmetry. In the Born approximation the rate of scattering between them goes as its square. It isn't a mobility, and says nothing of scattering between other states. It's left out where the dopant mixes them strongly with further levels. Levels are from the doped cell's valence edge, and their ranges are over the k-points that were run. The dopant's own are the states with over a quarter of their weight on it, within the energies that were looked at. For these levels, an edge that isn't well defined is taken as the undoped cell's, aligned by the potential at the cores, or, in a cell with no free carriers or partly filled band, as its lowest empty level, if that is higher.", "known_error": "The masses missed our check against measured plasma energies: for 10 pairs of host and dopant, HSE06's median error was 32%, and the meta-GGAs' 19 to 34%. In HSE06, Mo in In₂O₃ got no mass, and counts as a miss. P in Ge was within 1%, Sn in In₂O₃ about 10% too light, C in GaAs 45% too heavy, and Nb in SrTiO₃ 65% too light. Two labs' masses for Al in ZnO themselves differ by a factor of 1.8. The rise of the absorption edge, or of the Fermi level over the valence edge, missed our check: for 10 donors in oxides and GaN, HSE06's was always above the measured one, by a median of 0.24 eV, or 82%, and the meta-GGAs' by 0.23 to 0.29 eV. It had the right order in 39 of the 41 pairs of one lab's samples that differ by over 0.05 eV. The gap's narrowing by carriers missed our check: for Si in β-Ga₂O₃ and Zn in GaAs, HSE06 gave only about 12% of that inferred from measurements, and the meta-GGAs about 5%. Which of a dopant's carriers are bound, and its own levels, weren't checked against measurements, and one dopant in a cell can't be a mixture of charge states. Mo on 6.25% of In₂O₃'s In sites has no free electrons here in HSE06, though measured Mo-doped films have 2 to 5×10²⁰ cm⁻³. In our tests on F in ZnO and Al in Si, a cutoff of 620 eV with finer grids moved the meta-GGAs' change of gap, Fermi level and mass by at most 1%. For Al in 54 atoms of Si, a finer k-mesh moved HSE06's by 3%, 1% and under 1%. The array's shape matters. For 147 dopants in two shapes of cell, scaled to one concentration, r²SCAN's change of gap differed by a median of 0.012 eV (28% of it), and for one in ten by over 0.04 eV, or more than its own size. Between two shapes of cell, for 120 donors and acceptors in r²SCAN, the dopant's effect on the Fermi level differed by a median of 0.006 eV (2% of its depth), and for one in ten by over 0.04 eV (9%). Its effect on the mass differed by under 4% of the mass for nine in ten. ", "HSE06, a screened hybrid": {"k_mesh": "3×3×3, through Γ", "spin": "It was started with a moment, and the array's moments are all parallel. An edge's level is the two spins' mean.", "outcome": "It gives no free carriers.", "moment_bohr_magnetons": {"cell": 3.0, "in_the_dopant's_sphere": 2.34, "in_its_neighbours'": 0.09}, "undoped_gap_eV": 4.151, "gap_change_eV": 0.304, "conduction_edge": {"shift_eV": 0.222, "weight_kept_percent": 89, "on_the_dopant_percent": 4.7, "minority_spin_over_majority_eV": 0.017}, "valence_edge": {"shift_eV": -0.082, "weight_kept_percent": 96, "on_the_dopant_percent": 0.2, "minority_spin_over_majority_eV": 0.059}, "gap_between_the_cell's_filled_and_empty_bands_at_the_k_points_run_eV": 0.61, "conduction_band_at_the_level_that_one_electron_for_each_dopant_would_reach": {"slope_over_the_undoped_band's": 0.95, "with_only_the_seven_nearest_put_down_to_the_array": 0.94, "with_the_array's_own_slowing": 0.92, "weight_kept_percent": 92, "on_the_dopant_percent": 3.1, "mostly_in_its_shell": "d", "on_the_replaced_atom_when_undoped_percent": 4.1}, "scattering_potential_for_electrons_eV_ang3": 20.0, "impurity_bands_in_the_gap": [{"spin": "majority", "mean_eV": 3.35, "range_eV": [3.17, 3.46], "filled_percent": 100, "on_the_dopant_percent": 81, "on_its_neighbours_percent": 10, "can_hold_electrons": 1}, {"spin": "majority", "mean_eV": 3.75, "range_eV": [3.62, 3.84], "filled_percent": 100, "on_the_dopant_percent": 79, "on_its_neighbours_percent": 14, "can_hold_electrons": 2}], "dopant's_own_levels": [{"shell": "d", "lies": "in the gap", "spin": "majority", "mean_eV": 3.62, "range_eV": [3.17, 3.84], "filled_percent": 100, "on_the_dopant_percent": 79}, {"shell": "d", "lies": "in the conduction band", "spin": "minority", "mean_eV": 7.47, "range_eV": [7.06, 7.9], "filled_percent": 0, "on_the_dopant_percent": 63}], "energies_looked_at_eV": [-1.1, 8.0], "notes": ["The cell's own gap is narrower than that between these edges, since other states lie between them."]}, "r²SCAN, a meta-GGA": {"k_mesh": "6×6×6, shifted off Γ", "spin": "It was started with a moment, and the array's moments are all parallel. An edge's level is the two spins' mean.", "outcome": "States that aren't host-like lie at the Fermi level and pin it, so each dopant gives about 0.05 free electrons to the host's conduction band, or 1.6×10²⁰ cm⁻³. That is our estimate of what the band holds once it has one Fermi level with those states, whose own levels are held fixed. The run's coarse k-mesh counts 0.07. It's more sensitive still to the dopant's bonds, which are r²SCAN's in every method. ", "moment_bohr_magnetons": {"cell": 2.93, "in_the_dopant's_sphere": 2.24, "in_its_neighbours'": 0.12}, "undoped_gap_eV": 2.965, "gap_change_eV": 0.308, "conduction_edge": {"shift_eV": 0.209, "weight_kept_percent": 72, "on_the_dopant_percent": 13.0, "split_in_the_majority_spin_between": [{"shift_eV": -0.24, "weight_percent": 19}, {"shift_eV": 0.199, "weight_percent": 72}], "minority_spin_over_majority_eV": 0.02}, "valence_edge": {"shift_eV": -0.099, "weight_kept_percent": 96, "on_the_dopant_percent": 0.2, "minority_spin_over_majority_eV": 0.04}, "free_electrons": {"with_the_dopant": {"fermi_level_above_the_conduction_edge_eV": 0.349, "fermi_level_above_the_valence_edge_eV": 3.621, "absorption_edge's_rise_eV": 0.636}, "undoped_with_rigid_bands": {"fermi_level_above_the_conduction_edge_eV": 0.375, "absorption_edge's_rise_eV": 0.375, "optical_mass_in_electron_masses": 0.313, "optical_mass_by_axis": {"along a": 0.318, "along b": 0.317, "normal to a and b": 0.305}, "unscreened_plasma_energy_eV": 0.835, "states_at_the_fermi_level_per_eV_cm3": 7e+20}, "rigid_bands'_change_with_spin_orbit_coupling": {"fermi_level's_depth_eV": 0.0, "optical_mass_percent": 0}}, "conduction_band_at_the_level_that_one_electron_for_each_dopant_would_reach": {"slope_over_the_undoped_band's": 0.94, "with_only_the_seven_nearest_put_down_to_the_array": 0.94, "with_the_array's_own_slowing": 0.91, "weight_kept_percent": 92, "on_the_dopant_percent": 3.8, "mostly_in_its_shell": "d", "on_the_replaced_atom_when_undoped_percent": 4.0}, "scattering_potential_for_electrons_eV_ang3": 19.0, "impurity_bands_in_the_gap": [{"spin": "majority", "mean_eV": 3.03, "range_eV": [2.82, 3.15], "filled_percent": 100, "on_the_dopant_percent": 80, "on_its_neighbours_percent": 10, "can_hold_electrons": 1}], "dopant's_own_levels": [{"shell": "d", "lies": "in the conduction band", "spin": "majority", "mean_eV": 3.34, "range_eV": [2.86, 3.61], "filled_percent": 98, "on_the_dopant_percent": 78}, {"shell": "d", "lies": "in the conduction band", "spin": "minority", "mean_eV": 6.02, "range_eV": [5.57, 6.51], "filled_percent": 0, "on_the_dopant_percent": 65}], "energies_looked_at_eV": [-1.2, 6.8], "notes": ["The sampled k-points lie too far beyond this Fermi surface to give a mass with the dopant."]}, "TASK, a meta-GGA made for band gaps": {"k_mesh": "6×6×6, shifted off Γ", "spin": "It was started with a moment, and the array's moments are all parallel. An edge's level is the two spins' mean.", "outcome": "It gives no free carriers.", "moment_bohr_magnetons": {"cell": 3.0, "in_the_dopant's_sphere": 2.41, "in_its_neighbours'": 0.01}, "undoped_gap_eV": 4.06, "gap_change_eV": 0.289, "conduction_edge": {"shift_eV": 0.203, "weight_kept_percent": 89, "on_the_dopant_percent": 4.5, "minority_spin_over_majority_eV": 0.095}, "valence_edge": {"shift_eV": -0.086, "weight_kept_percent": 96, "on_the_dopant_percent": 0.2, "minority_spin_over_majority_eV": 0.03}, "gap_between_the_cell's_filled_and_empty_bands_at_the_k_points_run_eV": 0.431, "conduction_band_at_the_level_that_one_electron_for_each_dopant_would_reach": {"slope_over_the_undoped_band's": 0.95, "with_only_the_seven_nearest_put_down_to_the_array": 0.94, "with_the_array's_own_slowing": 0.92, "weight_kept_percent": 92, "on_the_dopant_percent": 3.2, "mostly_in_its_shell": "d", "on_the_replaced_atom_when_undoped_percent": 4.1}, "scattering_potential_for_electrons_eV_ang3": 23.0, "impurity_bands_in_the_gap": [{"spin": "majority", "mean_eV": 3.34, "range_eV": [3.18, 3.45], "filled_percent": 100, "on_the_dopant_percent": 81, "on_its_neighbours_percent": 10, "can_hold_electrons": 1}, {"spin": "majority", "mean_eV": 3.8, "range_eV": [3.69, 3.87], "filled_percent": 100, "on_the_dopant_percent": 79, "on_its_neighbours_percent": 14, "can_hold_electrons": 2}], "dopant's_own_levels": [{"shell": "d", "lies": "in the gap", "spin": "majority", "mean_eV": 3.64, "range_eV": [3.19, 3.87], "filled_percent": 100, "on_the_dopant_percent": 79}, {"shell": "d", "lies": "in the conduction band", "spin": "minority", "mean_eV": 7.19, "range_eV": [6.74, 7.65], "filled_percent": 0, "on_the_dopant_percent": 65}], "energies_looked_at_eV": [-1.2, 7.8], "notes": ["The cell's own gap is narrower than that between these edges, since other states lie between them."]}, "LAK, a meta-GGA made for gaps and bonding": {"k_mesh": "6×6×6, shifted off Γ", "spin": "It was started with a moment, and the array's moments are all parallel. An edge's level is the two spins' mean.", "outcome": "It gives no free carriers.", "moment_bohr_magnetons": {"cell": 2.99, "in_the_dopant's_sphere": 2.31, "in_its_neighbours'": 0.14}, "undoped_gap_eV": 3.246, "conduction_edge": {"note": "It isn't well defined, since the dopant spreads its weight over levels that lie well apart.", "split_in_the_majority_spin_between": [{"shift_eV": -0.431, "weight_percent": 11}, {"shift_eV": 0.148, "weight_percent": 57}, {"shift_eV": 0.324, "weight_percent": 28}]}, "valence_edge": {"shift_eV": -0.086, "weight_kept_percent": 96, "on_the_dopant_percent": 0.2, "minority_spin_over_majority_eV": 0.042}, "gap_between_the_cell's_filled_and_empty_bands_at_the_k_points_run_eV": -0.068, "conduction_band_at_the_level_that_one_electron_for_each_dopant_would_reach": {"slope_over_the_undoped_band's": 0.95, "with_only_the_seven_nearest_put_down_to_the_array": 0.94, "with_the_array's_own_slowing": 0.92, "weight_kept_percent": 93, "on_the_dopant_percent": 3.1, "mostly_in_its_shell": "d", "on_the_replaced_atom_when_undoped_percent": 4.0}, "impurity_bands_in_the_gap": [{"spin": "majority", "mean_eV": 3.08, "range_eV": [2.9, 3.19], "filled_percent": 100, "on_the_dopant_percent": 81, "on_its_neighbours_percent": 10, "can_hold_electrons": 1}, {"spin": "majority", "mean_eV": 3.49, "range_eV": [3.4, 3.57], "filled_percent": 100, "on_the_dopant_percent": 78, "on_its_neighbours_percent": 13, "can_hold_electrons": 1}], "dopant's_own_levels": [{"shell": "d", "lies": "in the gap", "spin": "majority", "mean_eV": 3.38, "range_eV": [2.93, 3.64], "filled_percent": 100, "on_the_dopant_percent": 79}, {"shell": "d", "lies": "in the conduction band", "spin": "minority", "mean_eV": 6.66, "range_eV": [6.15, 7.27], "filled_percent": 0, "on_the_dopant_percent": 59}], "energies_looked_at_eV": [-1.2, 7.1], "notes": ["The cell's own gap is negative, as its filled and empty bands overlap."]}, "agreement": "The methods disagree on the number of free carriers. At the undoped lattice the gap widens in HSE06, r²SCAN and TASK."}, "run_times": ["PBEsol relaxation of a doped cell in VASP, 18 runs (30 to 60 atoms): 95 to 850 s each on 8 vCPUs (AMD EPYC, Intel Xeon).", "r²SCAN relaxation of a doped cell in VASP, 13 runs (30 to 60 atoms): 842 to 3,886 s each on 32 vCPUs (AMD EPYC, Intel Xeon).", "r²SCAN relaxation of a doped cell in VASP (30 atoms): 1,098 s on 16 vCPUs (AMD EPYC).", "r²SCAN stress of the doped cell in VASP (30 atoms): 1,054 s on 32 vCPUs (Intel Xeon).", "r²SCAN stress of the undoped cell in VASP (30 atoms): 1,010 s on 16 vCPUs (AMD EPYC).", "r²SCAN bands of the doped cell in VASP (30 atoms): 1,066 s on 32 vCPUs (AMD EPYC).", "r²SCAN bands of the undoped cell in VASP (30 atoms): 907 s on 16 vCPUs (AMD EPYC).", "TASK bands of the doped cell in VASP (30 atoms): 1,166 s on 32 vCPUs (Intel Xeon).", "TASK bands of the undoped cell in VASP (30 atoms): 1,101 s on 16 vCPUs (AMD EPYC).", "LAK bands of the doped cell in VASP (30 atoms): 1,055 s on 32 vCPUs (AMD EPYC).", "LAK bands of the undoped cell in VASP (30 atoms): 1,104 s on 16 vCPUs (AMD EPYC).", "HSE06 bands of the doped cell in VASP (30 atoms): 7,923 s on 32 vCPUs (AMD EPYC).", "HSE06 bands of the undoped cell in VASP (30 atoms): 2,550 s on 32 vCPUs (AMD EPYC)."]}